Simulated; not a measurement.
{"formula": "GdPtBi", "space_group": "F-43m", "property": "relaxed structure and formation energy", "method": {"name": "r²SCAN+rVV10", "program": "dft", "known_error": "On compounds with a large volume per atom in our tests, it missed measured formation enthalpies by 0.06 eV per atom and volumes by 1.7% on average."}, "notes": ["A learned potential took the relaxation's first steps, and DFT finished it. No distortion of lower symmetry was looked for, except any that an order of spins or orbitals brings, so the crystal may be unstable against one.", "The values with spin–orbit coupling rest on a further run, with no atom moved and the spins started along c. All the others leave it out. In our tests on four compounds of Pb, formation energies lay 0.12 eV per atom below measured enthalpies on average without the coupling, and 0.03 below with it.", "The hull is built from a list of measured and predicted phases of these elements, in the same method. Most of those were relaxed by a learned potential and then loosely by DFT, which in a few left the potential's cell as it was.", "In our tests the cohesive energies of 22 transition metals missed by 0.4 eV per atom on average, and a compound carries its elements' errors in proportion.", "Without spin–orbit coupling, which lowers free atoms of Tl, Pb, Bi and Po, the cohesive energy is too high.", "The formation energy is relative to ferromagnetic hcp Gd, fcc Pt and rhombohedral Bi.", "Our list of phases has no other structure of this formula, so none was compared."], "caution": "Some of these results are doubtful; see the notes after them.", "structure": {"cell": {"a": 6.711}, "sites": [["Gd", "4a", 0, 0, 0], ["Pt", "4c", 0.25, 0.25, 0.25], ["Bi", "4b", 0.5, 0.5, 0.5]], "relaxed_in": "r²SCAN+rVV10", "before_relaxation": {"source": "a calculated one from the Materials Project", "space_group": "F-43m", "cell": {"a": 6.749}, "sites": [["Gd", "4a", 0, 0, 0], ["Pt", "4c", 0.25, 0.25, 0.25], ["Bi", "4b", 0.5, 0.5, 0.5]]}}, "values": {"formation_energy_eV_per_atom": -1.115, "energy_above_hull_meV_per_atom": 0, "cohesive_energy_eV_per_atom": 5.43, "band_gap_eV": 0.0, "states_at_fermi_level_per_eV_per_atom": 0.009, "unenhanced_sommerfeld_coefficient_mJ_per_K2_per_mol_of_atoms": 0.02, "density_g_per_cm3": 12.33, "volume_Å3_per_atom": 25.19, "magnetic_order": "antiferromagnetic", "kind_of_order_is_decided_in_this_method": true, "net_moment_μB_per_formula_unit": 0.0, "formation_energy_with_spin_orbit_eV_per_atom": -1.061, "band_gap_with_spin_orbit_eV": 0.0, "states_at_fermi_level_with_spin_orbit_per_eV_per_atom": 0.015, "dimensions_of_bonding": 3, "is_polar": false, "nearest_neighbours_Å": {"Gd–Pt": 2.91, "Pt–Bi": 2.91}, "neighbours": {"Gd": "4 Pt at 2.91 Å and 6 Bi at 3.36 Å", "Pt": "4 Bi at 2.91 Å and 4 Gd at 2.91 Å", "Bi": "4 Pt at 2.91 Å and 6 Gd at 3.36 Å"}, "lowest_mixture_of_other_formulas": [{"formula": "Gd3Pt3Bi4", "space_group": "I-43d", "share_of_atoms": 0.667, "formation_energy_eV_per_atom": -0.898, "structure_is_by_analogy": true}, {"formula": "GdPt2", "space_group": "Fd-3m", "share_of_atoms": 0.2, "formation_energy_eV_per_atom": -1.141, "structure_is_from": "the Materials Project"}, {"formula": "GdBi", "space_group": "Fm-3m", "share_of_atoms": 0.133, "formation_energy_eV_per_atom": -1.101, "structure_is_from": "the Materials Project"}], "energy_above_that_mixture_meV_per_atom": -141}, "measured": ["The measured magnetic order is antiferromagnetic, in ferromagnetic sheets stacked antiferromagnetically along [111], at 3.6 K, by neutron diffraction, on a powder (Müller et al., arXiv:1406.6663, 2014).", "The measured Néel temperature is 8.5 K, from heat capacity and magnetic susceptibility (Müller et al., arXiv:1406.6663, 2014).", "The measured Weiss temperature is −31.5 K, from the magnetic susceptibility (Müller et al., arXiv:1406.6663, 2014).", "The measured effective moment of the f ion is 7.97 μB, fitted from 50 to 300 K, from the magnetic susceptibility (Müller et al., arXiv:1406.6663, 2014).", "The measured highest infrared-active phonon that isn't an LO mode is about 140 cm⁻¹, from 10 to 300 K, by infrared reflectivity, on a single crystal (Hütt et al., arXiv:1803.00840, 2018).", "A real order can be non-collinear, or repeat over a longer distance than any of the few arrangements that are calculated.", "Measured: saturation moment per atom 2.167 μB (single crystal, in a saturating field, 1.4 K, high-field magnetisation)."], "notes_on_the_results": {"notes": ["The states at the Fermi level are averaged over about 0.1 eV. The mesh of k-points doesn't resolve so few, so they and the Sommerfeld coefficient are only rough.", "The relaxed crystal is itself among the listed phases, one from the Materials Project, and the Materials Project or the COD lists a sample in its space group.", "Any gap is under 0.05 eV, as the valence and conduction bands touch or nearly do.", "With spin–orbit coupling any gap is at most 0.02 eV.", "Its bands, in r²SCAN+rVV10, touch or overlap only slightly, and that functional can close a real gap.", "r²SCAN+rVV10 can choose the wrong magnetic order in a metal."]}, "run_times": {"relaxation_and_ground_state": ["r²SCAN+rVV10 single point, 5 runs (spin-polarised): from 14 s (3 atoms, 9×9×9 k-mesh, light settings) to 37 s (6 atoms, 432 k-points, light settings) on 4 vCPUs, summing to 2.0 min.", "r²SCAN+rVV10 single point, 2 runs (spin-polarised): 33 s (12 atoms, 216 k-points, light settings) and 52 s (6 atoms, 1,372 k-points) on 16 vCPUs.", "r²SCAN+rVV10 relaxation (3 atoms, 8×8×8 k-mesh, spin-polarised, 5 steps): 58 s on 4 vCPUs (AMD EPYC).", "r²SCAN+rVV10 relaxation (3 atoms, 14×14×14 k-mesh, spin-polarised, 4 steps): 1.9 min on 16 vCPUs (Intel Xeon).", "r²SCAN+rVV10 single point with band energies, 4 runs (6 atoms, 1,372 k-points, spin-polarised): from 41 s (bands at 3 k-points) to 2.1 min (bands at 522 k-points) on 16 vCPUs, summing to 4.9 min.", "r²SCAN+rVV10 single point with density of states (6 atoms, 108 k-points, 864-point k-mesh for the density of states, spin-polarised): 26 s on 16 vCPUs (AMD EPYC).", "r²SCAN+rVV10+SOC single point with density of states (6 atoms, 108 k-points, 864-point k-mesh for the density of states): 3.7 min on 16 vCPUs (AMD EPYC).", "r²SCAN+rVV10+SOC single point with band energies (6 atoms, 108 k-points, bands at 11 k-points): 2.5 min on 16 vCPUs (Intel Xeon).", "Together these used 4.2 vCPU-hours."]}}